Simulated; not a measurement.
{"formula": "Mg3Rh2Au", "space_group": "Cmmm", "property": "optical response and colour of a metal", "method": {"name": "r²SCAN", "program": "dft", "known_error": "In our tests on 21 metals, its reflectance near 633 nm missed the measured one by 4 percentage points in the median, but by 19 to 28 in copper, TiN and AuAl₂, and in an earlier test by 38 in VN."}, "notes": ["The spectrum is that of independent particles, without local fields or spin–orbit coupling. The free electrons' damping isn't calculated, but taken as 0.1 eV. The transitions between bands are smeared by 0.1 eV, and their lifetimes, which would smooth peaks and dips, are left out.", "A reflectance is a flat surface's at normal incidence, and the colour is that of its mirror reflection in daylight. They and ε are means over polarisations. The film is free-standing and has that mean ε, and the sunlight is AM1.5G. The sphere is far smaller than the wavelength, and a value for a range is a mean over photon energy.", "The lowest plasmon is taken as the first energy at which ε₁ rises through zero with an ε₂ under 2, or under 5 if that zero is sharp. The strongest peak of energy loss can lie far higher. Over 8 eV ε₁ often grazes zero, so the plasmon can be many eV wide, and another zero could have counted. Its energy hasn't been tested against measurement."], "values": {"unscreened_plasma_energy_of_free_electrons_eV": 5.02, "least_unscreened_plasma_energy_over_polarisations_eV": 4.02, "polarisation_of_plasmon_and_onset": "along b", "lowest_plasmon_eV": 13.09, "interband_onset_eV": null, "reflectance_percent": {"450 nm": 53, "550 nm": 60, "633 nm": 62, "650 nm": 63}, "permittivity_at_633_nm": {"ε1": -8.0, "ε2": 17}, "interband_ε2": {"0.5 eV": 44, "0.75 eV": 40, "1 eV": 38, "1.25 eV": 31, "1.5 eV": 26, "2 eV": 17, "3 eV": 9.7, "5 eV": 4.1}, "plasmonic_quality_−ε1/ε2_at_633_nm": 0.46, "colour_CIELAB": {"L*": 82, "a*": 0, "b*": 7, "C*": 7}, "sunlight_absorbed_by_an_opaque_piece_percent": 36, "daylight_through_a_10_nm_film_percent": 28, "width_of_hyperbolic_range_eV": 0.0, "absorption_of_a_small_sphere_in_water_um2_per_um3": {"400 to 700 nm": 21, "700 to 1350 nm": 4.7}, "mean_interband_ε2_from_800_to_2500_nm": 35}, "structure": {"cell": {"a": 4.365, "b": 13.074, "c": 3.245}, "sites": [["Mg", "2a", 0, 0, 0], ["Mg", "4i", 0, 0.3256, 0], ["Rh", "4j", 0, 0.1621, 0.5], ["Au", "2c", 0.5, 0, 0.5]], "relaxed_in": "r²SCAN", "starting_structure": "a calculated one from the Alexandria database"}, "ground_state": {"method": "r²SCAN", "program": "dft", "energy_above_hull_meV_per_atom": 0, "magnetic_order": "none"}, "notes_on_the_results": {"notes": ["The DFT code found the electrons' ground state again for the spectrum, with its own PAW datasets, at the structure that an earlier build had relaxed. The spectrum's ε₁ includes, at each photon energy, the part from the empty bands above those that are summed, and from the atoms' cores where their datasets allow that.", "The free electrons' plasma energy is 5.02 eV (5.4 along a, 5.5 along b and 4.0 along c). The plasmon is given for light polarised along b, where the crystal conducts best. That polarisation's ε₁ first rises through zero at 3.65 eV, but with an ε₂ of 7.7 that is too damped to count as a plasmon. The lowest zero that is sharp, or has little loss, is the plasmon at 13.09 eV.", "For light polarised along b, the ε₂ of the transitions between bands is already over 1 at 0.3 eV, the lowest energy that is looked at, so no onset is given. A clear window, in which it stays under 1 just above the plasmon, is looked for only where the plasmon lies under 5 eV.", "At 633 nm, depending on the polarisation, it reflects 66% along a, 65% along b and 56% along c, a contrast of 10 points.", "The absorption of a small sphere of it in water has no strong, clear peak between 0.5 and 5 eV, but rises to 123 μm² per μm³ by 5 eV. The sphere's plasmon needs ε₁ near −3.5 and a small ε₂.", "From 3.66 eV to 3.84 eV, ε₁ is negative for one polarisation and positive for another, and that is the widest of several such stretches. But to count as hyperbolic it has to be larger in size than ε₂ in both, and no such range is 0.05 eV wide. Within that stretch it comes nearest at 3.72 eV, where ε is −0.21 + 8.2i along a, 0.45 + 8.4i along b and −5.2 + 8.5i along c.", "ε₁ only grazes zero at the plasmon of 13.09 eV, so a small change in ε₁ would remove that crossing. At energies just above the plasmon it stays under 0.01, and it turns negative again at 13.19 eV. Its widest positive stretch after that is from 14.02 eV to the spectrum's end, at 24.00 eV."]}, "run_times": {"this_property": ["r²SCAN single point with independent-particle optics (6 atoms, 640 k-points, 39 empty bands, k·p interpolation between 160 of the k-points): 26 s on 16 vCPUs (Intel Xeon)."]}}